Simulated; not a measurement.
{"formula": "CdGeN2", "space_group": "Pna2_1", "property": "point defect", "of": {"defect": "Sb on Ge's site"}, "method": {"name": "HSE06 supercell at one k-point, with the atoms held where r²SCAN left them after a search in PBEsol, and corrected for its size", "program": "VASP 6.6.1, with our DFT code for the band gap and the permittivities, and pydefect 0.10.1 for the correction", "known_error": "Twenty donors' levels were 0.13 eV from measured ones on average, but the eight deeper than 0.1 eV were 0.3 off and the worst 1.2."}, "notes": ["Charges from +1 to −1 were calculated, in a supercell of 64 atoms whose images lie 10.4 Å apart. There, at one mean-value k-point, away from Γ, VASP relaxed eight defect structures with PBEsol, and then, with r²SCAN, the best at each charge that the defect held. A relaxation stops, often at its first step in the second functional, once it is predicted to gain under 4 meV more in the first or 8 meV in the second, and that gain is counted. One that runs out of steps may have up to 50 meV left. The size correction (after Kumagai and Oba) uses a static permittivity of 10.8 to 11.9 by axis.", "Only the nearest neighbours are listed, so longer bonds may be left out.", "A shallow level's depth isn't the hybrid's own, since the model takes its mass and permittivity from the study in r²SCAN.", "The remaining notes are on the crystal's structure and ground state.", "The gap in r²SCAN is typically 20 to 30% too narrow, by our tests."], "caution": "Some of these results are doubtful; see the notes after them.", "structure": {"cell": {"a": 5.613, "b": 6.891, "c": 5.425}, "sites": [["Cd", "4a", 0.0789, 0.1236, 0], ["Ge", "4a", 0.0662, 0.6254, 0.0033], ["N", "4a", 0.0475, 0.5928, 0.3435], ["N", "4a", 0.1143, 0.1576, 0.4151]], "relaxed_in": "r²SCAN", "starting_structure": "a calculated one from the Materials Project"}, "values": {"host_band_gap_eV": 2.27, "stable_charges": [1, 0], "transition_levels": [{"charges": "+1/0", "above_valence_band_eV": 2.25, "below_conduction_band_eV": 0.02, "kind": "shallow donor"}]}, "ground_state": {"method": "r²SCAN", "program": "our DFT code", "energy_above_hull_meV_per_atom": 0, "magnetic_order": "none"}, "notes_on_the_results": {"notes": ["VASP then ran HSE06 on two of the defect's structures and on the perfect cell, with the atoms held. Those are the states that were stable in r²SCAN or might become so, and the hybrid hasn't tested any other charge. The valence-band top is the perfect cell's highest level, moved by r²SCAN's step from its k-point to the true top, and the gap of 2.3 eV is HSE06's by our DFT code.", "As the Fermi level rises through the gap, the defect's charge goes from +1 to 0. (+1/0) is shallow: no deeper state of its electron was found, and a hydrogen-like model with a calculated band mass of 0.17 free-electron masses binds it by roughly 0.018 eV. No negative state was found to be stable in the gap.", "Counting from the valence-band top, the study from r²SCAN's energies, in the same gap, has (+1/0) shallow, about 0.018 eV from the conduction-band bottom by a hydrogen-like model.", "At a charge of +1, it has 4 N at 1.98 Å, where Ge had 4 N at 1.86 Å.", "At a charge of −1 the extra electrons spread widely from each of the search's usual starting structures that settled in PBEsol, whose conduction band lies too low. So three distorted starting structures were relaxed again at a k-point where that band lies 0.87 eV higher. None gave a settled structure with those electrons localised in the gap. A DX centre isn't ruled out."]}, "run_times": {"this_property": ["Our DFT code, r²SCAN single point (16 atoms, 48 k-points): 8 s on 4 vCPUs (Intel Xeon 6975P-C).", "Our DFT code, HSE06 single point with band energies (16 atoms, 90 k-points, bands at 1 k-point): 1.9 min on 16 vCPUs (AMD EPYC).", "Our DFT code, r²SCAN single point with band energies (16 atoms, 108 k-points, bands at 4 k-points): 14 s on 4 vCPUs (AMD EPYC 9R45).", "Our DFT code, r²SCAN DFPT Γ-point phonons, permittivity and Born charges with their ground state (16 atoms, 120 k-points, further k-points of its own for the field's response): 9 s on one H100 GPU.", "pydefect, finite-size charge corrections, 8 runs: 2 to 6 s each on 4 vCPUs (AMD EPYC), summing to 27 s.", "Its runs, timed or not, include those on the perfect crystal, and the semilocal search for the defect's structures."]}}